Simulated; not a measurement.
{"formula": "Ca3As2", "space_group": "R-3c", "property": "band gap under pressure", "method": {"name": "r²SCAN+rVV10, from cells of slightly less and more volume with the shape and atoms relaxed, at 0 K", "program": "dft", "known_error": "In our tests of r²SCAN on nine mostly stiff crystals without moments, the gap's dE/d ln V was on average 1.0 eV from the measured one and its dE/dP 7 meV per GPa, though a soft crystal's error per GPa can be many times that."}, "notes": ["The remaining notes are on the crystal's structure and ground state.", "The gap in r²SCAN+rVV10 is typically 20 to 30% too narrow, by our tests."], "caution": "The crystal's structure or ground state is in some doubt; see the notes after the results.", "values": {"gap_slope_with_pressure_meV_per_GPa": 75.6, "gap_slope_with_log_volume_eV": -3.03, "least_direct_gap_slope_with_log_volume_eV": -3.03, "hydrostatic_bulk_modulus_GPa": 40.1}, "structure": {"cell": {"a": 7.448, "c": 19.195}, "sites": [["Ca", "18e", 0.2906, 0, 0.25], ["As", "12c", 0, 0, 0.1429]], "relaxed_in": "r²SCAN+rVV10", "starting_structure": "a calculated one, made by putting other elements into a structure from the Materials Project or the Crystallography Open Database and relaxing it with the learned potential PET-OMat"}, "ground_state": {"method": "r²SCAN+rVV10", "program": "dft", "energy_above_hull_meV_per_atom": 62, "band_gap_eV": 1.69, "magnetic_order": "none"}, "notes_on_the_results": {"notes": ["With 2% less and more volume (steps of 0.02 in ln V), and the shape and atoms relaxed, the pressure changes by +0.83 and −0.78 GPa, which is a bulk modulus of 40.1 GPa. Each 1% of volume changes a by 0.23% and c by 0.54%.", "The r²SCAN+rVV10 gap changes by +63 meV when squeezed and by −58 meV when stretched, so dE/d ln V is −3.03 eV and dE/dP is 75.6 meV per GPa.", "The gap stays direct, so the least direct gap has nearly the same slope.", "The remaining notes are on the crystal's structure and ground state.", "The crystal lies 62 meV per atom above another structure of this formula, one from our own calculations in space group Pnma."]}, "run_times": {"this_property": ["r²SCAN+rVV10 relaxation in a fixed cell, 7 runs (10 atoms, 5×5×5 k-mesh): from 8 s (1 step) to 14 s (3 steps) on 16 vCPUs (Intel Xeon), summing to 76 s.", "r²SCAN+rVV10 single point with band energies, 3 runs (10 atoms, 3×3×3 k-mesh, bands at 13 k-points): 9 to 14 s each on 4 vCPUs (Intel Xeon), summing to 32 s.", "Together these used 22 vCPU-minutes."]}}